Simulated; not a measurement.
{"formula": "MnFe2GaN", "space_group": "C2/m", "property": "magnetocrystalline anisotropy and orbital moments", "method": {"name": "r²SCAN with spin–orbit coupling, in the projected form, by second variation, summed by tetrahedra, without the spins' canting", "program": "dft", "known_error": "On 20 ferromagnetic metals in our tests, given their measured structures and orders, it had the measured easy direction for 16 and the anisotropy constant within a factor of two for 10, but another order can reverse its sign. r²SCAN has no unique form for spins that can tilt. On 60 random magnets with small cells, in the DFT code but with smearing, older PAW data and coarser k-meshes, the spin–orbit part in its multicollinear form, which we trust less, differed from the projected form's by a median of 21%, and had the other sign for 6."}, "notes": ["An element's sites are numbered as they come in the structure.", "The remaining notes are on the crystal's structure and ground state.", "r²SCAN can give a metal moments that are too large, or that the real one lacks, and can choose the wrong order."], "caution": "The crystal's structure or ground state is in some doubt; see the notes after the results.", "structure": {"cell": {"a": 5.549, "b": 5.353, "c": 3.884, "beta": 92.89}, "sites": [["Mn", "2a", 0, 0, 0], ["Fe", "4f", 0.25, 0.25, 0.5], ["Ga", "2b", 0, 0.5, 0], ["N", "2c", 0, 0, 0.5]], "relaxed_in": "r²SCAN", "starting_structure": "a calculated one from the Alexandria database"}, "values": {"anisotropy_constant_MJ_per_m3": 0.21, "anisotropy_energy_meV_per_magnetic_atom": 0.025, "easy_axis": "[1 0 −0.57]", "hard_axis": "[0.31 0 1]", "direction_is_clear_of_the_k_point_error": true, "orbital_moments_μB": {"spins along [1 0 −0.57]": {"Mn": 0.017, "Fe": 0.058, "Ga": -0.004}, "spins along b": {"Mn": 0.015, "Fe": 0.059, "Ga": 0.002}}}, "ground_state": {"method": "r²SCAN", "program": "dft", "energy_above_hull_meV_per_atom": 145, "magnetic_order": "antiferromagnetic", "kind_of_order_is_decided_in_this_method": false}, "notes_on_the_results": {"notes": ["In the calculated order, spins are parallel out to 2.69 Å, and opposed in all of the Fe–Fe pairs at 2.77 Å and in all of the Fe–Mn pairs at 2.79 Å. The real crystal's pattern can be another.", "Spin–orbit coupling is added to the collinear state by second variation. In r²SCAN the spin moments within atomic spheres are Mn ±2.79, Fe ±2.36 μB. The magnetic atoms are taken to be those of Mn and Fe.", "The easiest direction is [1 0 −0.57]. Spins along b cost 0.0254 meV per magnetic atom more, and along [0.31 0 1], the hardest, 0.1305. The barrier between the first two is K = 0.212 MJ/m³, to within about 0.022 from the k-points and how they are summed.", "In meV per magnetic atom, the energy along b less that along [1 0 −0.57] is made of +0.119 from spin–orbit coupling in second variation with smearing, −0.003 from removing the smearing and −0.090 from the dipolar fields between the atoms (without a sample's shape). Half the change in each element's spin–orbit energy is Mn +0.027, Fe +0.106, Ga −0.016, N +0.001. That splits what two elements cause together equally between them, and would add up to the first part if second order were exact.", "Orbital moments are means over a site's atoms, projected on orthogonalised (Löwdin) atomic orbitals, in second variation, and positive where parallel to the atom's spin.", "The dipolar part is summed over the spin density of the run without spin–orbit coupling. It leaves out each atom's field on itself, taking an atom to be all the points that lie nearest to it. With touching spheres as the atoms, it would be −0.085 meV per magnetic atom, in place of −0.090.", "In its projected form, r²SCAN sees the spin density only along the direction that is being tested, so a tilt of the spins away from that direction has no exchange field. Symmetry lets the spins cant when they lie along some of these directions. The projected form leaves out the energy of that canting, which can exceed the whole anisotropy, and reverse its sign.", "The finest k-mesh has 2,744 points. The directions' energies are summed on it by tetrahedra, which have no smearing but converge more slowly with the k-mesh. The density, the spin and orbital moments and the elements' shares have a Gaussian smearing of 0.1 eV. The PAW data and the cutoff, of 561 eV, are the defaults of the DFT code.", "The anisotropy is for 0 K, and includes the dipolar energy. We haven't tested the orbital moments against measurements. The anisotropy belongs to the distorted crystal, and can be quite different in space group P4/mmm, with which the relaxation began.", "The remaining notes are on the crystal's structure and ground state.", "The crystal's relaxation began in space group P4/mmm with 5 atoms in the primitive cell, and didn't keep that symmetry.", "The magnetic order is undecided, since the lowest states are too close to rank with confidence."]}, "run_times": {"this_property": ["r²SCAN single point (10 atoms, 7×7×7 k-mesh, spin-polarised): 28 s on 4 vCPUs (Intel Xeon).", "NumPy and SciPy, dipolar sum over the spin density: 3 s on 4 vCPUs (Intel Xeon).", "r²SCAN single point with force-theorem magnetic anisotropy, continued from the converged state (10 atoms, 7×7×7 k-mesh, 14×14×14 k-mesh for the non-self-consistent bands, spin-polarised): 6.1 min on 4 vCPUs (Intel Xeon).", "Together these used 26 vCPU-minutes."]}}